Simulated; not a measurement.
{"formula": "CsNCl", "space_group": "P2_1/c", "property": "spin–orbit splittings at the band edges", "method": {"name": "r²SCAN with spin–orbit coupling", "program": "dft", "known_error": "In our tests on 11 semiconductors with no atom heavier than tellurium, r²SCAN's split-off energies were typically 5% under the measured ones (in Carrier and Wei, arXiv:cond-mat/0403409), while its gaps are usually too narrow, and its spin splittings have had only one test against measurement (Sakano et al., arXiv:1205.3005)."}, "notes": ["The bands, and so the gap, were made self-consistent with spin–orbit coupling, with no atom moved.", "The crystal has an inversion, which with time reversal keeps every level twofold, so no band's spins are split.", "Coordinates of k are in the reciprocal axes of the conventional cell.", "The remaining notes are on the crystal's structure and ground state.", "The gap in r²SCAN+rVV10 is typically 20 to 30% too narrow, by our tests."], "values": {"r²SCAN_gap_without_the_coupling_eV": 4.18, "r²SCAN_gap_with_the_coupling_eV": 4.15, "valence_top_at": "near k = (0.17, 0.5, 0)", "conduction_bottom_at": "zone-boundary point k = (0, 0.5, 0.5)", "valence_spin_splitting_meV": 0, "valence_spin_splitting_coefficient_α_eV_Å": 0, "conduction_spin_splitting_meV": 0, "conduction_spin_splitting_coefficient_α_eV_Å": 0}, "structure": {"cell": {"a": 10.106, "b": 4.825, "c": 9.683, "beta": 102.33}, "sites": [["Cs", "4e", 0.1787, 0.2496, 0.1654], ["N", "4e", 0.4798, 0.0431, 0.5435], ["Cl", "4e", 0.166, 0.7469, 0.4124]], "relaxed_in": "r²SCAN+rVV10", "starting_structure": "a calculated one from the Alexandria database"}, "ground_state": {"method": "r²SCAN+rVV10", "program": "dft", "energy_above_hull_meV_per_atom": 79, "magnetic_order": "none"}, "notes_on_the_results": {"notes": ["Without the coupling, neither edge is a threefold level that lies clear of the other bands, so no split-off energy is given."]}, "run_times": {"this_property": ["r²SCAN single point, 2 runs (12 atoms): 8 s (24 k-points) and 37 s (80 k-points) on 4 vCPUs (Intel Xeon).", "r²SCAN single point with band energies, 2 runs (12 atoms, 24 k-points): 11 s (bands at 51 k-points) and 13 s (bands at 65 k-points) on 16 vCPUs (Intel Xeon).", "r²SCAN single point with band energies, 2 runs (12 atoms, 24 k-points): 9 s (bands at 12 k-points) and 15 s (bands at 16 k-points) on 4 vCPUs (Intel Xeon).", "r²SCAN+SOC single point with band energies (12 atoms, 24 k-points, with a search for the band edges over many further k-points): 22 s on 16 vCPUs (Intel Xeon).", "Together these used 17 vCPU-minutes."]}}